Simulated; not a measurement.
{"formula": "K2PtP2", "space_group": "Cmcm", "property": "band gap", "method": {"name": "HSE06, without phonons or spin–orbit coupling, but for the values that name the coupling", "program": "dft", "known_error": "In our tests on nine compounds of Pd, Pt or Ir without moments, none an oxide, fluoride or chloride, HSE06 missed the measured gap by 0.3 eV on average, either way."}, "notes": ["HSE06's band edges were sought on its k-mesh, at points where the ground state's bands lie at or near their edges, and where its own levels pointed to a narrower gap. So a place that symmetry doesn't fix is usually taken from those bands, and is only rough.", "The change that spin–orbit coupling makes to the gap is from HSE06 made self-consistent with it.", "Coordinates of k are in the reciprocal axes of the conventional cell."], "structure": {"cell": {"a": 6.221, "b": 13.932, "c": 5.935}, "sites": [["K", "4c", 0, 0.2088, 0.25], ["K", "4c", 0, 0.5784, 0.25], ["Pt", "4a", 0, 0, 0], ["P", "8g", 0.1755, 0.8891, 0.25]], "relaxed_in": "r²SCAN+rVV10", "starting_structure": "a calculated one, made by putting other elements into a structure from the Materials Project or the Crystallography Open Database and relaxing it with the learned potential PET-OMat"}, "values": {"band_gap_eV": 1.18, "gap_type": "indirect", "valence_top_at": "near k = (0.39, 1, 0)", "conduction_bottom_at": "Γ", "least_direct_gap_eV": 1.26, "least_direct_gap_at": "Γ", "band_gap_with_spin_orbit_eV": 1.13, "least_direct_gap_with_spin_orbit_eV": 1.2}, "ground_state": {"method": "r²SCAN+rVV10", "program": "dft", "energy_above_hull_meV_per_atom": 29, "band_gap_eV": 0.63, "band_gap_with_spin_orbit_eV": 0.64, "magnetic_order": "none"}, "run_times": {"this_property": ["HSE06 single point with band energies, 2 runs (10 atoms): 9 s (3×3×3 k-mesh, bands at 3 k-points) and 20 s (75 k-points, bands at 8 k-points) on 16 vCPUs (AMD EPYC).", "HSE06+SOC single point with band energies (10 atoms, 3×3×3 k-mesh, bands at 3 k-points): 95 s on 16 vCPUs (Intel Xeon).", "Together these used 33 vCPU-minutes."]}}